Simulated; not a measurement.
{"formula": "Ag2CoSn3Se8", "space_group": "R-3m", "property": "electric field gradients and quadrupole couplings", "method": {"name": "r²SCAN", "program": "dft", "known_error": "In our tests on 74 crystals, none a known magnet or with a U, 83 quadrupole couplings lay typically 10% from the measured ones, but small ones can be far off, and in four salts with nearly degenerate d orbitals Fe's Mössbauer splittings were mostly 1.6 to 3 times too large."}, "notes": ["The gradients are for atoms at rest. Vzz is the tensor's principal value of largest size. A coupling is the size of eQVzz/h, for the isotope's tabulated quadrupole moment Q (Stone, IAEA, INDC(NDS)-0833, 2021). A site's number counts its element's sites in the structure's order.", "Spin–orbit coupling is left out, which can move the gradients at and beside Sn. In our tests it moved some heavy elements' by next to nothing, and Bi's in Bi₂Se₃ by over half.", "The gradients are those of the magnetic state, whose order, uneven filling of the orbitals or slight distortion can give a site a gradient or an asymmetry that the structure's symmetry forbids. Where it makes a site's atoms differ, the largest is given. An NQR line leaves out the hyperfine field of that order, which would split it.", "The remaining notes are on the crystal's structure and ground state.", "Without a U, r²SCAN can turn an insulating sulfide or selenide with moments into a metal, as r²SCAN did GaV₄S₈ in our tests, though most such metals had no gap in HSE06 either.", "r²SCAN can give a metal moments that are too large, or that the real one lacks, and can choose the wrong order."], "caution": "Some of these results are doubtful; see the notes after them.", "structure": {"cell": {"a": 7.914, "c": 18.895}, "sites": [["Ag", "6c", 0, 0, 0.3912], ["Co", "3a", 0, 0, 0], ["Sn", "9d", 0.5, 0, 0.5], ["Se", "6c", 0, 0, 0.2483], ["Se", "18h", 0.1468, 0.8532, 0.0796]], "relaxed_in": "r²SCAN", "starting_structure": "a calculated one, made by putting other elements into a structure from the Materials Project or the Crystallography Open Database and relaxing it with the learned potential PET-OMat"}, "values": {"sites": {"Ag": {"Vzz_1e21_V_per_m2": 4.16, "asymmetry": 0.0}, "Co": {"Vzz_1e21_V_per_m2": -0.63, "asymmetry": 0.0, "Vzz_axis": "along c", "isotope": "59Co", "quadrupole_coupling_size_MHz": 6.36, "highest_NQR_line_MHz": 1.36}, "Sn": {"Vzz_1e21_V_per_m2": -3.89, "asymmetry": 0.62}, "Se1": {"Vzz_1e21_V_per_m2": -6.56, "asymmetry": 0.0}, "Se2": {"Vzz_1e21_V_per_m2": -8.24, "asymmetry": 0.79}}}, "ground_state": {"method": "r²SCAN", "program": "dft", "energy_above_hull_meV_per_atom": 4, "magnetic_order": "ferromagnetic"}, "notes_on_the_results": {"notes": ["By Löwdin's projections, Co's d orbitals hold 7.76 electrons, and dxy + dx²−y² − (dxz + dyz)/2 − dz² is −0.02, with z along the axis of Vzz. These counts move charge from anions to cations, so they compare only between sites with like neighbours, and to about 0.03 electron. A positive imbalance makes Vzz more positive, but uneven p orbitals, which aren't counted, often outweigh it.", "At Ag, Sn, Se1 and Se2, a coarser mesh of k-points may change the gradient by up to a quarter, or by 0.04 × 10²¹ V/m² where it is small."]}, "run_times": {"this_property": ["r²SCAN single point with electric field gradients, 2 runs (14 atoms, spin-polarised): 81 s (7×7×7 k-mesh) and 2.1 min (8×8×8 k-mesh) on 16 vCPUs (Intel Xeon).", "r²SCAN single point (14 atoms, 400 k-points, spin-polarised): 2.2 min on 16 vCPUs (Intel Xeon).", "Together these used 91 vCPU-minutes."]}}